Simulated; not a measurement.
{"formula": "CrCoB3", "space_group": "Cmcm", "property": "relaxed structure and formation energy", "method": {"name": "r²SCAN", "program": "dft", "known_error": "On magnetic metals in our tests, it missed measured formation enthalpies by 0.08 eV per atom and volumes by 2% on average. Its competing phases and elements may have used any of our builds. Put on one zero, their energies agreed within 0.13 meV per atom in nine of ten, but about one magnetic run in fifty ended in another state."}, "notes": ["A learned potential took the relaxation's first steps, and DFT finished it. No distortion of lower symmetry was looked for, except any that an order of spins or orbitals brings, so the crystal may be unstable against one.", "The hull is built from a list of measured and predicted phases of these elements, in the same method. Most of those were relaxed by a learned potential and then loosely by DFT, which in a few left the potential's cell as it was.", "In our tests the cohesive energies of 22 transition metals missed by 0.4 eV per atom on average, and a compound carries its elements' errors in proportion.", "The states at the Fermi level are averaged over about 0.1 eV.", "A label such as B1 counts that element's sites, in the structure's order.", "Our list of phases has no other structure of this formula, so none was compared.", "r²SCAN puts the magnetic metals Cr, Fe and Co too low in energy beside many of their compounds, so one that has been made can seem unstable, most of all where that element is among its competing phases. In our tests, the formation energies of CoSb, Co₂P, Zr₂Co, HfCo₂, FeGe, FeSi and Cr₃Si lay about 0.1 to 0.2 eV per atom above measured ones, but those of Pt's alloys with Cr or Fe (CrPt₃, FePt, FePt₃ and Fe₃Pt) lay about as far below.", "r²SCAN can give a metal moments that are too large, or that the real one lacks, and can choose the wrong order."], "structure": {"cell": {"a": 2.961, "b": 17.346, "c": 2.988}, "sites": [["Cr", "4c", 0, 0.0739, 0.25], ["Co", "4c", 0, 0.7958, 0.25], ["B", "4c", 0, 0.3761, 0.25], ["B", "4c", 0, 0.4751, 0.25], ["B", "4c", 0, 0.6785, 0.25]], "relaxed_in": "r²SCAN", "before_relaxation": {"source": "a calculated one, made by putting other elements into a structure from the Materials Project or the Crystallography Open Database and relaxing it with the learned potential PET-OMat", "space_group": "Cmcm", "cell": {"a": 2.928, "b": 17.396, "c": 3.001}, "sites": [["Cr", "4c", 0, 0.0735, 0.25], ["Co", "4c", 0, 0.7966, 0.25], ["B", "4c", 0, 0.3763, 0.25], ["B", "4c", 0, 0.4754, 0.25], ["B", "4c", 0, 0.6784, 0.25]]}}, "values": {"formation_energy_eV_per_atom": -0.319, "energy_above_hull_meV_per_atom": 6, "cohesive_energy_eV_per_atom": 5.68, "band_gap_eV": 0.0, "states_at_fermi_level_per_eV_per_atom": 0.36, "unenhanced_sommerfeld_coefficient_mJ_per_K2_per_mol_of_atoms": 0.84, "density_g_per_cm3": 6.21, "volume_Å3_per_atom": 7.67, "magnetic_order": "antiferromagnetic", "kind_of_order_is_decided_in_this_method": true, "net_moment_μB_per_formula_unit": 0.0, "dimensions_of_bonding": 3, "is_polar": false, "nearest_neighbours_Å": {"B–B": 1.72, "Co–B": 2.03, "Cr–B": 2.27}, "neighbours": {"Cr": "12 B (10 at 2.27 and 2 at 2.34 Å), 2 Co at 2.71 Å and 6 Cr (2 at 2.96, 2 at 2.97 and 2 at 2.99 Å)", "Co": "7 B (3 at 2.03 and 4 at 2.15 Å), 4 Co at 2.64 Å and 2 Cr at 2.71 Å", "B1": "3 B (1 at 1.72 and 2 at 1.77 Å), 2 Co at 2.03 Å and 4 Cr at 2.27 Å", "B2": "3 B (1 at 1.72 and 2 at 1.73 Å) and 6 Cr at 2.27 Å", "B3": "2 B at 1.77 Å (115° apart), 5 Co (1 at 2.03 and 4 at 2.15 Å) and 2 Cr at 2.34 Å"}, "lowest_mixture_of_other_formulas": [{"formula": "CrB2", "space_group": "P6/mmm", "share_of_atoms": 0.6, "formation_energy_eV_per_atom": -0.351, "structure_is_from": "the Materials Project"}, {"formula": "CoB", "space_group": "Pnma", "share_of_atoms": 0.4, "formation_energy_eV_per_atom": -0.287, "structure_is_from": "the Materials Project"}], "energy_above_that_mixture_meV_per_atom": 6}, "notes_on_the_results": {"notes": ["The formation energy is relative to antiferromagnetic bcc Cr, ferromagnetic fcc Co (lower in r²SCAN than its usual form) and α-rhombohedral B.", "The relaxed crystal is itself among the listed phases, one built by analogy with a form of VCoB₃."]}, "run_times": {"relaxation_and_ground_state": ["The learned potential PET-OMat, first guess at the structure, which DFT may not use (10 atoms): 8 s on 4 vCPUs (AMD EPYC).", "r²SCAN single point, 10 runs (10 atoms): from 10 s (384 k-points, light settings) to 23 s (384 k-points, spin-polarised, light settings) on 4 vCPUs (AMD EPYC), summing to 2.7 min.", "r²SCAN single point, 12 runs (spin-polarised): from 9 s (20 atoms, 196 k-points, light settings) to 29 s (20 atoms, 616 k-points) on 16 vCPUs (AMD EPYC), summing to 2.8 min.", "r²SCAN relaxation, 3 runs (spin-polarised): from 15 s (10 atoms, 640 k-points, 7 steps) to 41 s (20 atoms, 300 k-points, 8 steps) on 16 vCPUs (AMD EPYC), summing to 77 s.", "r²SCAN single point with band energies (20 atoms, 616 k-points, bands at 396 k-points, spin-polarised): 42 s on 16 vCPUs (AMD EPYC).", "Together these used 87 vCPU-minutes."]}}